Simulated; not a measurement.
{"formula": "Ba2MgF6", "space_group": "P2_1/c", "property": "electric field gradients and quadrupole couplings", "method": {"name": "r²SCAN", "program": "dft", "known_error": "In our tests on 74 crystals, 83 quadrupole couplings of various elements lay typically 10% from the measured ones, and within 25% four times in five, though small ones can be far off."}, "notes": ["The gradients are for atoms at rest. Vzz is the tensor's principal value of largest size. A coupling is the size of eQVzz/h, for the isotope's tabulated quadrupole moment Q (Stone, IAEA, INDC(NDS)-0833, 2021). A site's number counts its element's sites in the structure's order.", "The remaining notes are on the crystal's structure and ground state.", "The gap of a halide in r²SCAN is typically 25 to 35% too narrow, by our tests."], "caution": "The crystal's structure or ground state is in some doubt; see the notes after the results.", "values": {"sites": {"Ba": {"Vzz_1e21_V_per_m2": -5.86, "asymmetry": 0.43, "isotope": "137Ba", "quadrupole_coupling_size_MHz": 33.4, "highest_NQR_line_MHz": 17.2}, "Mg": {"Vzz_1e21_V_per_m2": 0.76, "asymmetry": 0.53, "Vzz_axis": "at 83° to its shortest bond (to F)", "isotope": "25Mg", "quadrupole_coupling_size_MHz": 3.67, "highest_NQR_line_MHz": 1.05}, "F1": {"Vzz_1e21_V_per_m2": -1.21, "asymmetry": 0.75}, "F2": {"Vzz_1e21_V_per_m2": -2.62, "asymmetry": 0.66}, "F3": {"Vzz_1e21_V_per_m2": -1.34, "asymmetry": 0.72}}}, "structure": {"cell": {"a": 5.588, "b": 6.8, "c": 9.452, "beta": 121.46}, "sites": [["Ba", "4e", 0.2806, 0.0923, 0.7374], ["Mg", "2a", 0, 0, 0], ["F", "4e", 0.1377, 0.0397, 0.2357], ["F", "4e", 0.1961, 0.7368, 0.0566], ["F", "4e", 0.336, 0.1414, 0.0378]], "relaxed_in": "r²SCAN", "starting_structure": "a calculated one from the Alexandria database"}, "ground_state": {"method": "r²SCAN", "program": "dft", "energy_above_hull_meV_per_atom": 51, "magnetic_order": "none"}, "notes_on_the_results": {"notes": ["The remaining notes are on the crystal's structure and ground state.", "Another structure of this formula, one from Alexandria in space group I4/mmm, lies 44 meV per atom below the crystal."]}, "run_times": {"this_property": ["r²SCAN single point with electric field gradients (18 atoms, 126 k-points): 8 s on 16 vCPUs (AMD EPYC)."]}}